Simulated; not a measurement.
{"formula": "BaSeO4", "space_group": "Pnma", "property": "relaxed structure and formation energy", "method": {"name": "r²SCAN", "program": "dft", "known_error": "On oxides and halides in our tests, it missed measured formation enthalpies by 0.07 eV per atom and volumes by 1% on average. Its competing phases and elements may have used any of our builds. Put on one zero, their energies agreed within 0.13 meV per atom in nine of ten, but about one magnetic run in fifty ended in another state."}, "notes": ["A learned potential took the relaxation's first steps, and DFT finished it. No distortion of lower symmetry was looked for, except any that an order of spins or orbitals brings, so the crystal may be unstable against one.", "The hull is built from a list of measured and predicted phases of these elements, in the same method. Most of those were relaxed by a learned potential and then loosely by DFT, which in a few left the potential's cell as it was.", "A label such as O1 counts that element's sites, in the structure's order.", "The formation energy is relative to bcc Ba, trigonal Se and O₂ molecules.", "The gap in r²SCAN is typically 20 to 30% too narrow, by our tests."], "structure": {"cell": {"a": 9.043, "b": 5.694, "c": 7.383}, "sites": [["Ba", "4c", 0.1819, 0.25, 0.1583], ["Se", "4c", 0.0649, 0.25, 0.6847], ["O", "4c", 0.2022, 0.25, 0.5388], ["O", "4c", 0.4018, 0.25, 0.911], ["O", "8d", 0.0808, 0.0158, 0.8157]], "relaxed_in": "r²SCAN", "before_relaxation": {"source": "a measured one from the Crystallography Open Database", "space_group": "Pnma", "cell": {"a": 8.993, "b": 5.675, "c": 7.349}, "sites": [["Ba", "4c", 0.182, 0.25, 0.1587], ["Se", "4c", 0.0636, 0.25, 0.685], ["O", "4c", 0.1984, 0.25, 0.5369], ["O", "4c", 0.3995, 0.25, 0.9065], ["O", "8d", 0.0797, 0.0172, 0.8154]]}}, "values": {"formation_energy_eV_per_atom": -1.875, "energy_above_hull_meV_per_atom": 0, "cohesive_energy_eV_per_atom": 4.53, "band_gap_eV": 4.87, "gap_is_direct": false, "least_direct_gap_eV": 4.92, "density_g_per_cm3": 4.9, "volume_Å3_per_atom": 15.84, "magnetic_order": "none", "dimensions_of_bonding": 3, "is_polar": false, "nearest_neighbours_Å": {"Se–O": 1.64, "Ba–O": 2.7}, "neighbours": {"Ba": "10 O at 2.70 to 3.16 Å [2 more O at 3.49 Å]", "Se": "4 O (2 at 1.64 and 2 at 1.65 Å) [SeO₄ tetrahedron]", "O1": "1 Se at 1.64 Å and 3 Ba (1 at 2.81 and 2 at 3.16 Å)", "O2": "1 Se at 1.64 Å and 1 Ba at 2.70 Å", "O3": "1 Se at 1.65 Å and 3 Ba (1 at 2.82, 1 at 2.87 and 1 at 3.00 Å)"}, "lowest_mixture_of_other_formulas": [{"formula": "BaSeO3", "space_group": "P2_1/m", "share_of_atoms": 0.833, "formation_energy_eV_per_atom": -2.066, "structure_is_from": "the Materials Project"}, {"formula": "O2", "space_group": "C2/m", "share_of_atoms": 0.167, "formation_energy_eV_per_atom": -0.028, "structure_is_from": "the Materials Project"}], "energy_above_that_mixture_meV_per_atom": -149}, "measured": ["Measured at an unlisted temperature: a = 8.993 Å, b = 5.675 Å and c = 7.349 Å (Andara et al., Zeitschrift für Kristallographie - New Crystal Structures 220, 5, 2005; COD 8102886). The relaxed volume is 1.4% larger. In the measured cell, the relaxed fractional coordinates put every atom within 0.04 Å of its measured place.", "The measured enthalpy of formation is −1.98 eV per atom, taken here to be of the form with space group Pnma (quoted from Dean, Lange's Handbook of Chemistry, 1979).", "A measured enthalpy of formation is usually for about 298 K, and from the elements in their standard states. It includes zero-point motion and the heat that the compound and its elements take up from 0 K, which a calculated formation energy leaves out.", "Measured: formation enthalpy -1150 kJ/mol, or -1.98 eV per atom.", "Measured: formation enthalpy -1146.4 kJ/mol (single crystal, 298.15 K).", "Measured: volume 15.65 Å³/atom (diffraction).", "Measured: volume 15.63 Å³/atom (293 K, diffraction)."], "notes_on_the_results": {"notes": ["Through its 10 O, Ba shares edges with 8 Ba and 3 Se, and corners with 2 Ba and 4 Se. Through its 4 O, Se shares edges with 3 Ba, and corners with 4 Ba.", "Another structure of this formula, one built by analogy with a form of SrSeO₄, in space group P2_1/c, lies 6 meV per atom above the crystal.", "The relaxed crystal is itself among the listed phases, one from the Materials Project, and the Materials Project or the COD lists a sample in its space group.", "No moments survive from a start with parallel spins.", "The band gap is indirect, from a point near k = (0, 0, 0.28) to Γ. At their nearest, the two edges' k-points lie 0.24 Å⁻¹ apart. The least direct gap lies at Γ. Here k is in the reciprocal axes of the conventional cell."]}, "run_times": {"relaxation_and_ground_state": ["The learned potential PET-MAD, first guess at the structure, which DFT may not use (24 atoms): 11 s on 4 vCPUs (Intel Xeon).", "r²SCAN single point, 2 runs (24 atoms): 15 s (24 k-points, spin-polarised) and 23 s (96 k-points) on 4 vCPUs (AMD EPYC).", "r²SCAN relaxation (24 atoms, 24 k-points, 5 steps): 9 s on 16 vCPUs (AMD EPYC).", "r²SCAN single point with band energies (24 atoms, 24 k-points, bands at 55 k-points): 12 s on 16 vCPUs (AMD EPYC).", "r²SCAN single point with band energies (24 atoms, 24 k-points, bands at 15 k-points): 18 s on 4 vCPUs (AMD EPYC).", "Together these used 10 vCPU-minutes."]}}